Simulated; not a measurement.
{"formula": "MgMn2(PO4)2", "space_group": "P1", "property": "magnetic ordering temperature, exchange couplings and magnons", "method": {"name": "r²SCAN+U (U = 1.7 eV on Mn) fit to collinear orders' energies, with a classical Monte Carlo", "program": "The DFT code and UppASD 6.0.2", "known_error": "On oxides and fluorides with a U it was mostly too low, and came within a quarter of the measured ordering temperature for 7 of 9 in our first test but only 1 of 11 in a second, where it gave 0.1 to 2 times the measured one, and it was far too high for a ferromagnetic iodide."}, "notes": ["The couplings are from the energies of collinear orders, with the relaxed crystal held. 25 runs were made, in cells of up to 26 atoms. The k-meshes have 32 to 75 points.", "The Curie–Weiss temperature is much rougher than an ordering temperature, and can have the wrong sign where couplings compete.", "A coupling's neighbours are the number of such pairs that an atom of its first site has, on average.", "With the same couplings, quantum spins S would have mean-field and Curie–Weiss temperatures (S + 1)/S times as large as these classical ones.", "With a U the couplings and magnons may still be too strong. Classical spins order too low, which can hide that in the temperature.", "An element's sites are numbered as they come in the structure.", "The remaining notes are on the crystal's structure and ground state.", "In our tests on oxides of divalent Mn or Ni, the gap in r²SCAN with a U was mostly too narrow, by up to 1.8 eV.", "r²SCAN+U can choose the wrong magnetic order, or give one to a crystal that really has none."], "caution": "The crystal's structure or ground state is in some doubt; see the notes after the results.", "structure": {"cell": {"a": 5.113, "b": 4.903, "c": 7.689, "alpha": 83.9, "beta": 81.21, "gamma": 59.88}, "sites": [["Mg", "1a", 0, 0, 0], ["Mn", "1a", 0.3492, 0.3892, 0.3458], ["Mn", "1a", 0.6264, 0.6882, 0.657], ["P", "1a", 0.4183, 0.2731, 0.9305], ["P", "1a", 1.0076, 1.0091, 0.436], ["O", "1a", 0.1227, 0.8998, 0.2447], ["O", "1a", 0.1146, 0.5754, 0.9393], ["O", "1a", 0.2449, 0.7429, 0.5455], ["O", "1a", 0.3721, 0.011, 0.8695], ["O", "1a", 0.5464, 0.174, 0.1119], ["O", "1a", 0.6935, 0.032, 0.4899], ["O", "1a", 0.6863, 0.2899, 0.8147], ["O", "1a", 0.9773, 0.3335, 0.4557]], "relaxed_in": "r²SCAN+U (U = 1.7 eV on Mn)", "starting_structure": "a calculated one from the Materials Project"}, "values": {"curie_temperature_K": 21, "mean_field_temperature_K": 37, "curie_weiss_temperature_K": -41, "model_keeps_the_order": true, "magnon_bandwidth_meV": 4.1, "mean_spins_with_what_they_induce_μB": {"Mn1": 5.0, "Mn2": 5.0}, "chief_couplings": [{"pair": "Mn1–Mn2", "distance_Å": 3.71, "neighbours": 1, "spins": "opposed", "J_meV": -2.91}, {"pair": "Mn1–Mn2", "distance_Å": 3.73, "neighbours": 1, "spins": "opposed", "J_meV": -3.79}, {"pair": "Mn1–Mn2", "distance_Å": 3.76, "neighbours": 1, "spins": "opposed", "J_meV": -1.58}, {"pair": "Mn1–Mn2", "distance_Å": 5.51, "neighbours": 1, "spins": "opposed", "J_meV": -0.56}, {"pair": "Mn1–Mn2", "distance_Å": 6.07, "neighbours": 1, "spins": "opposed", "J_meV": -1.12}, {"pair": "Mn1–Mn2", "distance_Å": 6.21, "neighbours": 1, "spins": "opposed", "J_meV": -0.17}, {"pair": "Mn1–Mn2", "distance_Å": 7.3, "neighbours": 1, "spins": "opposed", "J_meV": 0.0}, {"pair": "Mn1–Mn1", "distance_Å": 4.9, "neighbours": 2, "spins": "parallel", "J_meV": -0.12}, {"pair": "Mn1–Mn1", "distance_Å": 5.0, "neighbours": 2, "spins": "parallel", "J_meV": -0.14}, {"pair": "Mn1–Mn1", "distance_Å": 5.11, "neighbours": 2, "spins": "parallel", "J_meV": -0.23}, {"pair": "Mn2–Mn2", "distance_Å": 4.9, "neighbours": 2, "spins": "parallel", "J_meV": 0.04}, {"pair": "Mn2–Mn2", "distance_Å": 5.0, "neighbours": 2, "spins": "parallel", "J_meV": 0.02}, {"pair": "Mn2–Mn2", "distance_Å": 5.11, "neighbours": 2, "spins": "parallel", "J_meV": -0.15}]}, "ground_state": {"method": "r²SCAN+U", "program": "dft", "energy_above_hull_meV_per_atom": 36, "magnetic_order": "ferrimagnetic"}, "notes_on_the_results": {"notes": ["They are fitted to E = −Σ J e·e over pairs of unit vectors, so a positive J favours parallel spins. There are 14 couplings, out to 7.3 Å, which take in those of longer bonds. Of the couplings, 1 is too small to tell from none, and taken as none. The fit has no separate term for 2 bonds within that reach, the shortest at 6.28 Å, so their couplings are either missing or taken in by others. The fit misses the energies by 0.00 meV per spin, where those energies span 10 meV per spin.", "All of one atom's couplings add up to: Mn1 +9.14, Mn2 +9.93 meV. In such a sum each counts as positive where it favours this order. In the model, parallel spins lie 10 meV per spin above this order, with the structure held.", "In the model this order is stable against every small turn, so no spiral, canting or other order lies lower.", "The magnons are from linear spin-wave theory without anisotropy, and long waves travel at 1.7 km/s in the fastest direction and 0.80 in the slowest.", "The remaining notes are on the crystal's structure and ground state.", "The crystal's relaxation moved far from the starting structure."]}, "run_times": {"this_property": ["r²SCAN+U single point, 25 runs (spin-polarised): from 7 s (26 atoms, 36 k-points) to 29 s (26 atoms, 32 k-points) on 16 vCPUs, summing to 6.0 min.", "UppASD, classical Heisenberg Monte Carlo temperature scan with the model's ground state and spin waves (2 spins and 13 couplings per cell, supercells of some thousands of spins): 16 s on 16 vCPUs (AMD EPYC).", "Together these used 1.7 vCPU-hours."]}}